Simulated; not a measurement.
{"formula": "Zr2Au", "space_group": "I4/mmm", "property": "phonon-limited electrical resistivity", "method": {"name": "An attempt at harmonic phonons and their coupling to the electrons by linear response in r²SCAN, without spin–orbit coupling", "program": "dft", "known_error": "In our tests, several metals that have been made had an imaginary phonon in PBEsol, and of the 48 that didn't, three had one in r²SCAN."}, "caution": "The crystal's structure or ground state is in some doubt; see the notes after the results.", "structure": {"cell": {"a": 3.297, "c": 11.667}, "sites": [["Zr", "4e", 0, 0, 0.3402], ["Au", "2a", 0, 0, 0]], "relaxed_in": "r²SCAN", "starting_structure": "a measured one from the Crystallography Open Database"}, "values": {"resistivity_300K_microohm_cm": null}, "ground_state": {"method": "r²SCAN", "program": "dft", "energy_above_hull_meV_per_atom": 0, "magnetic_order": "none"}, "notes_on_the_results": {"notes": ["No value is given. In r²SCAN it has an imaginary harmonic phonon, of 3.2i meV at q = (0.4, 0, 0.67) in the reciprocal axes of the cell that is given. The crystal may distort, or be held by its atoms' own motion, or the functional may be wrong. A mode this small can also come from too few k-points. In that phonon, Au has 67% of the atoms' mean square displacement and Zr 33%. That displacement is 61% along c and 39% in the plane of a and b. Of the mean square motion between Au and its nearest neighbours (Zr), 10% is along the bonds and the rest across them. There were 3 runs, in which the phonons' mesh, the k-points and the Fermi surface's mesh stood for supercells of the following widths. At 12, 35 and 117 Å, a calculated phonon was imaginary, at 1.7i meV. At 13, 40 and 132 Å, some phonons came out imaginary between the calculated wavevectors. At 16, 33 and 132 Å, a calculated phonon was imaginary, at 3.2i meV. Spin–orbit coupling is left out, which may matter with Au.", "The remaining notes are on the crystal's structure and ground state.", "Learned potentials relaxed some other structures of this formula and put them higher, and DFT didn't calculate them, so one may still be lower."]}, "run_times": {"this_property": ["r²SCAN single point (3 atoms, 147 k-points): 3 s on 4 vCPUs (Intel Xeon 6975P-C).", "r²SCAN relaxation, 2 runs (3 atoms, 4 steps): 6 s (576 k-points) and 26 s (3,200 k-points) on 4 vCPUs (Intel Xeon).", "r²SCAN DFPT electron–phonon coupling with its ground state, Boltzmann resistivity and Eliashberg equations, completed despite an imaginary phonon, 2 runs (3 atoms): 12 min (675 k-points, 25-point q-mesh, 25,000-point fine k- and q-mesh) and 26 min (864 k-points, 32-point q-mesh, 32,000-point fine k- and q-mesh) on 16 vCPUs (AMD EPYC).", "r²SCAN DFPT electron–phonon coupling with its ground state, Boltzmann resistivity and Eliashberg equations, stopped early after an imaginary phonon (3 atoms, 600 k-points, 75-point q-mesh): 55 s on 60 vCPUs (Intel Xeon).", "Together these used 11 vCPU-hours."]}}